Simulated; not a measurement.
{"material": "Hf0.5Zr0.5O2 with Ti on 9.38% of the cation sites, stress-free", "wanted": "its permittivity, stiffness and piezoelectric constants", "series": ["Hf0.5Zr0.5O2 with 3 X on cation sites, in a cell of 32 formula units, stress-free: the element X changes", "Hf0.5Zr0.5O2 with n Ti on cation sites, in a cell of 32 formula units, stress-free: the number n changes", "Fluorite oxides with 3 Ti on cation sites, in a cell of 32 formula units, stress-free: the host changes"], "method": "Plane-wave PAW DFT in our DFT code, at 0 K, in a neutral periodic cell of 32 formula units, Zr15Hf14Ti3O64, with a smooth cutoff centred at 570 eV (510 in HSE06). Structures were searched with the learned potential PET-MAD, and relaxed on the forces of r²SCAN+rVV10. The cations are in one fixed quasi-random arrangement. The search for the tetragonal phase leans against forms in which Hf and Zr lose their eighth bond, so such a form can lie lower. The cell's edges are relaxed and its angles held, but for the monoclinic one. Values in r²SCAN, PBEsol, LDA and HSE06 are each relaxed again in that functional, on its own lattice. Gaps are between the last filled and the first empty level on four k-points that include Γ, after a search for lower electronic states. Optical permittivities and Born charges are by perturbation theory, on k-points that our DFT code refines. The ions' harmonic response, the stiffness and the Berry phases are by finite differences on the k-point (¼, ¼, ¼), and in HSE06 on those four points.", "definitions": "Permittivities are relative and at fixed strain, stiffnesses are at fixed field, and piezoelectric constants are the proper ones. All are those of one domain, with no part from moving walls, hopping defects or a change of phase. Axes 1, 2 and 3 are x, y and z, which lie along or near each cell's a, b and c. In the polar phase a is the long axis, and c points along the polarisation as counted from the fluorite structure. The tetragonal phase has a cell like the fluorite's, and its fourfold axis is that of its largest shift, which is usually a. d33f is along c, with the plane across it clamped. A mean is a third of the trace. The effective polar frequency is that at which one vibration with all the Born charges' strength would give the ions' part of the permittivity. The shifts are means along axis 3, for a field or a strain along it, and linearity is tested only there. Coordinations are Hoppe's effective ones.", "known_errors": ["Mean errors of r²SCAN+rVV10 against measurements at room temperature, with marks that were set beforehand: monoclinic and polar fluorites' static permittivity, 17% on 4 values (mark 25%); bulk yttria-stabilised zirconia's static permittivity, 21% on 4 values (mark 20%) and 44% on 1 change with doping, which misses; doped tetragonal and cubic films' static permittivity, 41% on 6 values (mark 25%), which misses; yttria-stabilised zirconia's optical permittivity, 9% on 1 value (mark 10%).", "For HfO2 and its alloys alone, the sizes were off by these amounts: static permittivity −31 to +145% (8 values).", "For ZrO2 and its alloys alone, the sizes were off by these amounts: static permittivity −11 to +27% (6 values); optical permittivity +9% (1 value).", "Laboratories differ by up to about half on these permittivities. Stiffnesses, piezoelectric constants, strained films and uncompensated vacancies weren't checked against measurements.", "Against denser k-meshes, in one or two doped cells, the semilocal permittivities, stiffnesses and e33 moved by 0.2% at most, and the shears' e by under 2%, but the one k-point splits tetragonal HfO2's two equal principal values by up to 6%.", "In 16 polar cells VASP, along our DFT code's patterns of shifts, differed on average by 2.9% in the ions' part of ε33, 3.7% in e33 and 0.6% in C33.", "In 3 doped hafnias, the standard deviation between two or three quasi-random arrangements was 0 to 2% in the monoclinic phase's mean static permittivity, 1 to 5% in the polar one's, 18 to 39% in the tetragonal one's and 7 to 43% in e33.", "In 5 doped zirconias, the standard deviation between two or three quasi-random arrangements was 0 to 1% in the monoclinic phase's mean static permittivity, 1 to 10% in the polar one's, 2 to 7% in the tetragonal one's and 3 to 32% in e33."], "doubts": ["Some of these results are doubtful; see the notes after them."], "phases": {"polar orthorhombic (Pca2₁)": {"mean_static_permittivity": {"r²SCAN+rVV10": 27.0, "r²SCAN": 27.3, "PBEsol": 28.7, "LDA": 26.1, "HSE06": 26.1}, "static_permittivity_11_22_33": {"r²SCAN+rVV10": [21.9, 29.0, 30.2], "r²SCAN": [22.2, 29.6, 30.0], "PBEsol": [23.5, 31.4, 31.2], "LDA": [22.6, 28.4, 27.3], "HSE06": [21.3, 28.3, 28.7]}, "mean_optical_permittivity": {"r²SCAN+rVV10": 5.07, "r²SCAN": 5.02, "PBEsol": 5.53, "LDA": 5.55, "HSE06": 4.65}, "e33_C_per_m2": {"r²SCAN+rVV10": -2.42, "r²SCAN": -1.95, "PBEsol": -2.31, "LDA": -2.13, "HSE06": -1.73}, "e31_C_per_m2": {"r²SCAN+rVV10": -3.63, "r²SCAN": -3.33, "PBEsol": -3.51, "LDA": -2.45, "HSE06": -3.09}, "e32_C_per_m2": {"r²SCAN+rVV10": -2.66, "r²SCAN": -2.26, "PBEsol": -2.59, "LDA": -2.13, "HSE06": -1.97}, "e15_C_per_m2": {"r²SCAN+rVV10": -0.53, "r²SCAN": -0.59, "PBEsol": -0.53, "LDA": -0.43, "HSE06": -0.6}, "e24_C_per_m2": {"r²SCAN+rVV10": 0.58, "r²SCAN": 0.62, "PBEsol": 0.62, "LDA": 0.77, "HSE06": 0.59}, "d33_pm_per_V": {"r²SCAN+rVV10": -4.1, "r²SCAN": -2.6, "PBEsol": -3.8, "LDA": -3.7, "HSE06": -2.2}, "d31_pm_per_V": {"r²SCAN+rVV10": -11.6, "r²SCAN": -11.3, "PBEsol": -11.4, "LDA": -5.2, "HSE06": -10.5}, "d32_pm_per_V": {"r²SCAN+rVV10": -3.2, "r²SCAN": -2.3, "PBEsol": -3.2, "LDA": -2.5, "HSE06": -1.6}, "d15_pm_per_V": {"r²SCAN+rVV10": -7.0, "r²SCAN": -9.0, "PBEsol": -7.5, "LDA": -5.3, "HSE06": -9.5}, "d24_pm_per_V": {"r²SCAN+rVV10": 5.9, "r²SCAN": 7.2, "PBEsol": 6.9, "LDA": 8.7, "HSE06": 6.8}, "d33f_pm_per_V": {"r²SCAN+rVV10": -6.8, "r²SCAN": -5.28, "PBEsol": -6.77, "LDA": -5.83, "HSE06": -4.5}, "C11_C22_C33_GPa": {"r²SCAN+rVV10": [280, 374, 365], "r²SCAN": [272, 380, 376], "PBEsol": [274, 358, 350], "LDA": [355, 391, 372], "HSE06": [272, 395, 389]}, "C23_C13_C12_GPa": {"r²SCAN+rVV10": [106, 59, 95], "r²SCAN": [116, 65, 98], "PBEsol": [104, 63, 95], "LDA": [122, 98, 137], "HSE06": [123, 68, 104]}, "C44_C55_C66_GPa": {"r²SCAN+rVV10": [86, 78, 123], "r²SCAN": [84, 68, 114], "PBEsol": [79, 73, 116], "LDA": [86, 88, 131], "HSE06": [87, 64, 112]}, "Hill_bulk_and_shear_moduli_GPa": {"r²SCAN+rVV10": [168, 105], "r²SCAN": [172, 99], "PBEsol": [164, 99], "LDA": [203, 109], "HSE06": [178, 99]}, "gap_eV": {"r²SCAN+rVV10": 3.42, "r²SCAN": 3.46, "PBEsol": 3.03, "LDA": 3.01, "HSE06": 4.85}, "lattice_constants_A": {"r²SCAN+rVV10": [5.251, 5.009, 5.046], "r²SCAN": [5.279, 5.022, 5.063], "PBEsol": [5.241, 5.005, 5.039], "LDA": [5.184, 4.965, 4.993], "HSE06": [5.276, 5.014, 5.058]}, "what_explains_them_in_r²SCAN+rVV10": {"volume_per_cation_site_A3": 33.18, "density_g_per_cm3": 7.873, "by_element": {"Ti": {"coordination": 5.6, "bond_A": 1.99, "bader_charge_e": 2.36, "mean_born_charge_e": 5.29, "shift_against_O_pm_per_MV_per_cm": 1.53, "shift_against_O_pm_per_percent_of_strain": -2.68}, "Hf": {"coordination": 6.7, "bond_A": 2.127, "bader_charge_e": 2.73, "mean_born_charge_e": 5.3, "shift_against_O_pm_per_MV_per_cm": 0.94, "shift_against_O_pm_per_percent_of_strain": -1.45}, "Zr": {"coordination": 6.7, "bond_A": 2.141, "bader_charge_e": 2.69, "mean_born_charge_e": 5.36, "shift_against_O_pm_per_MV_per_cm": 0.96, "shift_against_O_pm_per_percent_of_strain": -1.39}, "O": {"coordination": 3.3, "bond_A": 2.117, "bader_charge_e": -1.34, "mean_born_charge_e": -2.66}}, "largest_shear_stress_that_the_held_shape_leaves_GPa": 0.7, "anions'_mean_polar_shift_A": 0.269, "effective_polar_frequency_per_cm": 289, "ions'_part_of_the_permittivity_33": {"linear": 25.2, "between fields of ±1 MV/cm": 25.1}, "with_the_ions_clamped": {"e33_C_per_m2": 0.65, "C33_GPa": 442}, "ions'_part_of_e33_C_per_m2": {"linear": -3.07, "between strains of ±0.5%": -3.05}}}, "tetragonal (P4₂/nmc)": {"mean_static_permittivity": {"r²SCAN+rVV10": 44.8, "r²SCAN": 42.1, "PBEsol": 36.3, "LDA": 46.6, "HSE06": 52.7}, "static_permittivity's_principal_values": {"r²SCAN+rVV10": [18.2, 50.8, 65.6], "r²SCAN": [18.3, 38.8, 69.1], "PBEsol": [19.7, 36.1, 53.0], "LDA": [19.6, 55.4, 64.7], "HSE06": [18.3, 31.0, 108.9]}, "mean_optical_permittivity": {"r²SCAN+rVV10": 5.01, "r²SCAN": 4.96, "PBEsol": 5.44, "LDA": 5.51, "HSE06": 4.61}, "Hill_bulk_and_shear_moduli_GPa": {"r²SCAN+rVV10": [88, 34]}, "gap_eV": {"r²SCAN+rVV10": 3.75, "r²SCAN": 3.74, "PBEsol": 3.29, "LDA": 3.29, "HSE06": 5.1}, "lattice_constants_A": {"r²SCAN+rVV10": [5.219, 5.043, 5.065], "r²SCAN": [5.249, 5.055, 5.085], "PBEsol": [5.206, 5.039, 5.072], "LDA": [5.131, 4.999, 5.013], "HSE06": [5.237, 5.048, 5.084]}, "share_of_Hf_and_Zr_with_eight_bonds_of_those_that_vacancies_allow": {"r²SCAN+rVV10": 0.72, "r²SCAN": 0.55, "PBEsol": 0.52, "LDA": 0.83, "HSE06": 0.55}, "what_explains_them_in_r²SCAN+rVV10": {"volume_per_cation_site_A3": 33.33, "density_g_per_cm3": 7.84, "by_element": {"Ti": {"coordination": 4.5, "bond_A": 1.901, "bader_charge_e": 2.34, "mean_born_charge_e": 5.13, "shift_against_O_pm_per_MV_per_cm": 2.09}, "Hf": {"coordination": 6.3, "bond_A": 2.119, "bader_charge_e": 2.73, "mean_born_charge_e": 5.32, "shift_against_O_pm_per_MV_per_cm": 2.55}, "Zr": {"coordination": 6.6, "bond_A": 2.146, "bader_charge_e": 2.7, "mean_born_charge_e": 5.39, "shift_against_O_pm_per_MV_per_cm": 2.26}, "O": {"coordination": 3.1, "bond_A": 2.106, "bader_charge_e": -1.34, "mean_born_charge_e": -2.67}}, "largest_shear_stress_that_the_held_shape_leaves_GPa": 1.3, "anions'_mean_tetragonal_shift_along_a_b_c_A": [0.32, 0.02, 0.04], "effective_polar_frequency_per_cm": 214, "ions'_part_of_the_permittivity_33": {"linear": 53.9, "between fields of ±1 MV/cm": 56.1}}}, "monoclinic (P2₁/c)": {"mean_static_permittivity": {"r²SCAN+rVV10": 20.2, "r²SCAN": 20.5, "PBEsol": 21.0, "LDA": 20.0, "HSE06": 20.1}, "static_permittivity's_principal_values": {"r²SCAN+rVV10": [16.0, 21.3, 23.4], "r²SCAN": [16.3, 21.4, 24.0], "PBEsol": [16.7, 21.9, 24.4], "LDA": [15.9, 20.9, 23.1], "HSE06": [16.0, 20.6, 23.5]}, "mean_optical_permittivity": {"r²SCAN+rVV10": 4.91, "r²SCAN": 4.87, "PBEsol": 5.33, "LDA": 5.35, "HSE06": 4.51}, "Hill_bulk_and_shear_moduli_GPa": {"r²SCAN+rVV10": [174, 94]}, "gap_eV": {"r²SCAN+rVV10": 3.39, "r²SCAN": 3.38, "PBEsol": 2.99, "LDA": 3.0, "HSE06": 4.73}, "lattice_constants_A": {"r²SCAN+rVV10": [5.264, 5.082, 5.179], "r²SCAN": [5.303, 5.106, 5.174], "PBEsol": [5.269, 5.084, 5.168], "LDA": [5.21, 5.038, 5.135], "HSE06": [5.304, 5.11, 5.156]}, "what_explains_them_in_r²SCAN+rVV10": {"angles_deg": [90.0, 90.0, 99.3], "volume_per_cation_site_A3": 34.19, "density_g_per_cm3": 7.642, "by_element": {"Ti": {"coordination": 5.7, "bond_A": 2.007, "bader_charge_e": 2.35, "mean_born_charge_e": 5.12, "shift_against_O_pm_per_MV_per_cm": 0.84}, "Hf": {"coordination": 6.8, "bond_A": 2.126, "bader_charge_e": 2.72, "mean_born_charge_e": 5.23, "shift_against_O_pm_per_MV_per_cm": 0.52}, "Zr": {"coordination": 6.7, "bond_A": 2.135, "bader_charge_e": 2.68, "mean_born_charge_e": 5.29, "shift_against_O_pm_per_MV_per_cm": 0.56}, "O": {"coordination": 3.4, "bond_A": 2.119, "bader_charge_e": -1.33, "mean_born_charge_e": -2.62}}, "largest_shear_stress_that_the_held_shape_leaves_GPa": 0.2, "effective_polar_frequency_per_cm": 340, "ions'_part_of_the_permittivity_33": {"linear": 16.3, "between fields of ±1 MV/cm": 16.3}}}}, "changes": {"from": "Hf0.5Zr0.5O2, stress-free", "the polar phase's mean static permittivity": {"r²SCAN+rVV10": 4.1, "r²SCAN": 3.7, "PBEsol": 4.5, "LDA": 3.4, "HSE06": 3.4, "methods_agree_on_the_sign": "yes"}, "the polar phase's e33, in C/m²": {"r²SCAN+rVV10": -0.9, "r²SCAN": -0.58, "PBEsol": -0.87, "LDA": -0.52, "HSE06": -0.38, "methods_agree_on_the_sign": "yes"}, "the polar phase's d33 with its plane clamped, in pm/V": {"r²SCAN+rVV10": -2.92, "r²SCAN": -1.8, "PBEsol": -2.95, "LDA": -1.67, "HSE06": -1.18, "methods_agree_on_the_sign": "yes"}, "the tetragonal phase's mean static permittivity": {"r²SCAN+rVV10": -15.4, "r²SCAN": -35.2, "PBEsol": -27.1, "LDA": 0.4, "HSE06": -10.2, "methods_agree_on_the_sign": "too close to tell"}, "the monoclinic phase's mean static permittivity": {"r²SCAN+rVV10": 1.7, "r²SCAN": 1.7, "PBEsol": 1.6, "LDA": 1.5, "HSE06": 2.0, "methods_agree_on_the_sign": "yes"}}, "r²SCAN+rVV10_structure_of_the_polar_phase": {"cell_A": [[10.502, 0.0, 0.0], [0.0, 10.018, 0.0], [0.0, 0.0, 10.092]], "fractional_positions": {"Ti": "0.9785 0.9968 0.9978; 0.7728 0.4942 0.7449; 0.4737 0.5022 0.4916", "Hf": "0.9837 0.9898 0.5016; 0.0167 0.7611 0.2483; 0.9872 0.4918 0.5005; 0.0150 0.2562 0.7487; 0.7359 0.7540 0.4980; 0.7368 0.2626 0.5076; 0.5150 0.7510 0.7475; 0.5169 0.7583 0.2491; 0.4824 0.4889 0.0028; 0.5186 0.2625 0.7504; 0.2671 0.9892 0.2492; 0.2332 0.7600 0.0020; 0.2331 0.7600 0.5001; 0.2342 0.2542 0.9970", "Zr": "0.0151 0.7601 0.7540; 0.9827 0.4896 0.9972; 0.0141 0.2553 0.2505; 0.7647 0.9891 0.7512; 0.7661 0.9938 0.2482; 0.7371 0.7546 0.9993; 0.7658 0.4912 0.2547; 0.7318 0.2602 0.0010; 0.4875 0.9917 0.9983; 0.4863 0.9906 0.5017; 0.5159 0.2617 0.2587; 0.2658 0.9904 0.7537; 0.2670 0.4919 0.7478; 0.2618 0.4902 0.2482; 0.2375 0.2565 0.4988", "O": "0.8646 0.8547 0.8738; 0.8844 0.8527 0.6225; 0.8654 0.8538 0.3731; 0.8915 0.8605 0.1195; 0.9319 0.5883 0.8176; 0.8165 0.5866 0.5745; 0.9339 0.5920 0.3238; 0.8176 0.5891 0.0741; 0.8581 0.3597 0.8678; 0.8923 0.3571 0.6232; 0.8658 0.3546 0.3759; 0.8836 0.3519 0.1226; 0.9348 0.0883 0.8280; 0.8198 0.0915 0.5756; 0.9340 0.0880 0.3230; 0.8206 0.0867 0.0658; 0.6141 0.8822 0.8722; 0.6354 0.8837 0.6234; 0.6162 0.8933 0.3739; 0.6376 0.8896 0.1238; 0.6866 0.6432 0.8118; 0.5630 0.6456 0.5623; 0.6843 0.6612 0.3185; 0.5668 0.6568 0.0703; 0.6085 0.3866 0.8862; 0.6543 0.3879 0.6464; 0.6109 0.3991 0.3932; 0.6319 0.3951 0.1341; 0.6799 0.1523 0.8268; 0.5710 0.1583 0.5738; 0.6858 0.1632 0.3246; 0.5698 0.1553 0.0795; 0.3653 0.8518 0.8745; 0.3850 0.8504 0.6246; 0.3665 0.8532 0.3740; 0.3871 0.8552 0.1246; 0.4337 0.5879 0.8227; 0.3187 0.5893 0.5641; 0.4347 0.5880 0.3234; 0.3157 0.5900 0.0713; 0.3623 0.3530 0.8721; 0.3975 0.3649 0.6188; 0.3639 0.3591 0.3741; 0.3833 0.3517 0.1237; 0.4348 0.0900 0.8200; 0.3187 0.0892 0.5720; 0.4327 0.0904 0.3233; 0.3164 0.0872 0.0682; 0.1105 0.8978 0.8836; 0.1338 0.8942 0.6276; 0.1165 0.8947 0.3775; 0.1381 0.8895 0.1295; 0.1837 0.6605 0.8217; 0.0699 0.6581 0.5724; 0.1834 0.6601 0.3212; 0.0672 0.6555 0.0720; 0.1129 0.3909 0.8727; 0.1390 0.3913 0.6231; 0.1138 0.3930 0.3736; 0.1333 0.3850 0.1221; 0.1844 0.1607 0.8167; 0.0676 0.1573 0.5701; 0.1841 0.1588 0.3167; 0.0638 0.1444 0.0637"}}, "notes_on_the_results": {"doubts": ["In r²SCAN+rVV10, r²SCAN, PBEsol and HSE06 the tetragonal cell has distorted with the cell's own period, and only 52 to 72% of the Hf and Zr that could have eight bonds keep them. That can halve its permittivity."]}, "run_times": ["one phase's search with PET-MAD, and its r²SCAN+rVV10 relaxations in our DFT code, 3 runs (96 atoms): 221 to 520 s each on 4 vCPUs (AMD EPYC).", "one phase's search with PET-MAD, and its r²SCAN+rVV10 relaxations in our DFT code, 3 runs (96 atoms): 181 to 508 s each on 8 vCPUs (AMD EPYC).", "r²SCAN+rVV10 relaxations and responses to fields and strains, for 3 phases, in our DFT code (96 atoms): 4,536 s on 8 vCPUs (AMD EPYC).", "the phases relaxed again in r²SCAN, in our DFT code, with steps from PET-MAD (96 atoms): 247 s on 4 vCPUs (AMD EPYC).", "r²SCAN relaxations and responses to fields and strains, for 3 phases, in our DFT code (96 atoms): 2,816 s on 8 vCPUs (AMD EPYC).", "the phases relaxed again in PBEsol, in our DFT code, with steps from PET-MAD (96 atoms): 236 s on 4 vCPUs (AMD EPYC).", "PBEsol relaxations and responses to fields and strains, for 3 phases, in our DFT code (96 atoms): 1,864 s on 8 vCPUs (AMD EPYC).", "the phases relaxed again in LDA, in our DFT code, with steps from PET-MAD (96 atoms): 210 s on 4 vCPUs (AMD EPYC).", "LDA relaxations and responses to fields and strains, for 3 phases, in our DFT code (96 atoms): 1,733 s on 8 vCPUs (AMD EPYC).", "HSE06 relaxations and responses to fields and strains, for 3 phases, in our DFT code (96 atoms): 454 s on one H200."]}